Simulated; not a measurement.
{"formula": "Sr2MgPd2", "space_group": "C2/m", "property": "optical response and colour of a metal", "method": {"name": "r²SCAN", "program": "dft", "known_error": "In our tests on 21 metals, its reflectance near 633 nm missed the measured one by 4 percentage points in the median, but by 19 to 28 in copper, TiN and AuAl₂, and in an earlier test by 38 in VN."}, "notes": ["The spectrum is that of independent particles, without local fields or spin–orbit coupling. The free electrons' damping isn't calculated, but taken as 0.1 eV. The transitions between bands are smeared by 0.1 eV, and their lifetimes, which would smooth peaks and dips, are left out.", "A reflectance is a flat surface's at normal incidence, and the colour is that of its mirror reflection in daylight. They and ε are means over polarisations. The film is free-standing and has that mean ε, and the sunlight is AM1.5G. The sphere is far smaller than the wavelength, and a value for a range is a mean over photon energy.", "The lowest plasmon is taken as the first energy at which ε₁ rises through zero with an ε₂ under 2, or under 5 if that zero is sharp. The strongest peak of energy loss can lie far higher."], "caution": "The crystal's structure or ground state is in some doubt; see the notes after the results.", "values": {"unscreened_plasma_energy_of_free_electrons_eV": 3.17, "least_unscreened_plasma_energy_over_polarisations_eV": 2.93, "polarisation_of_plasmon_and_onset": "in the direction in which the crystal conducts best", "lowest_plasmon_eV": 6.58, "interband_onset_eV": null, "reflectance_percent": {"450 nm": 45, "550 nm": 51, "633 nm": 58, "650 nm": 58}, "permittivity_at_633_nm": {"ε1": -6.0, "ε2": 11}, "interband_ε2": {"0.5 eV": 71, "0.75 eV": 44, "1 eV": 30, "1.25 eV": 20, "1.5 eV": 16, "2 eV": 9.9, "3 eV": 6.7, "5 eV": 3.0}, "plasmonic_quality_−ε1/ε2_at_633_nm": 0.56, "colour_CIELAB": {"L*": 77, "a*": 2, "b*": 7, "C*": 7}, "sunlight_absorbed_by_an_opaque_piece_percent": 40, "daylight_through_a_10_nm_film_percent": 42, "width_of_hyperbolic_range_eV": 0.0, "absorption_of_a_small_sphere_in_water_um2_per_um3": {"400 to 700 nm": 31, "700 to 1350 nm": 7.2}, "mean_interband_ε2_from_800_to_2500_nm": 33}, "structure": {"cell": {"a": 12.448, "b": 4.361, "c": 11.193, "beta": 120.14}, "sites": [["Sr", "4i", 0.0156, 0, 0.1807], ["Sr", "4i", 0.1755, 0, 0.6067], ["Mg", "4i", 0.2797, 0, 0.1176], ["Pd", "4i", 0.3696, 0, 0.9396], ["Pd", "4i", 0.4978, 0, 0.622]], "relaxed_in": "r²SCAN", "starting_structure": "a calculated one from the Alexandria database"}, "ground_state": {"method": "r²SCAN", "program": "dft", "energy_above_hull_meV_per_atom": 10, "magnetic_order": "none"}, "notes_on_the_results": {"notes": ["The free electrons' plasma energy is 3.17 eV (3.6 at 5° from c, 2.9 nearly perpendicular to the bc plane and 2.9 along b). The plasmon is given for light polarised in the direction in which the crystal conducts best. With the transitions between bands, the lowest plasmon lies at 6.58 eV, where that polarisation's ε₁ rises through zero and ε₂, with the free electrons' part, is 1.5.", "For light polarised in the direction in which the crystal conducts best, the ε₂ of the transitions between bands is already over 1 at 0.3 eV, the lowest energy that is looked at, so no onset is given. A clear window, in which it stays under 1 just above the plasmon, is looked for only where the plasmon lies under 5 eV.", "At 633 nm, depending on the polarisation, the reflectance runs from 54 to 62%, a contrast of 8 points.", "The absorption of a small sphere of it in water has no strong, clear peak between 0.5 and 5 eV, but rises to 141 μm² per μm³ by 5 eV. The sphere's plasmon needs ε₁ near −3.5 and a small ε₂.", "From 6.57 eV to 7.00 eV, ε₁ is negative for one polarisation and positive for another, and that is the widest of several such stretches. But to count as hyperbolic it has to be larger in size than ε₂ in both, and no such range is 0.05 eV wide. Within that stretch it comes nearest at 6.88 eV, where ε is −0.09 + 1.8i along b and 0.18 + 1.4i at 7° from a.", "The remaining notes are on the crystal's structure and ground state.", "Another structure of this formula, one built by analogy with a form of Ca₂MgPd₂, in space group Immm, lies 6 meV per atom below the crystal."]}, "run_times": {"this_property": ["r²SCAN single point with independent-particle optics (10 atoms, 240 k-points, 120-point k-mesh for the optics, 180 bands, k·p interpolation between the k-points): 1.8 min on 16 vCPUs (Intel Xeon)."]}}